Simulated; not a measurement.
{"formula": "SrCdGe", "space_group": "Pnma", "property": "phonon-limited electrical resistivity", "method": {"name": "An attempt at harmonic phonons and their coupling to the electrons by linear response in r²SCAN, without spin–orbit coupling, and then at the Boltzmann equation, whose result our own script scales to the converged plasma energy", "program": "dft"}, "notes": ["The DFT code relaxed the crystal again in r²SCAN, where its volume is the same. Linear response gave its harmonic phonons and their coupling to the electrons, on a mesh that stands for a supercell 12 Å wide. The electrons' smearing of 0.4 eV, with which the phonons were calculated, can hide a weak charge-density wave. For the sums over the Fermi surface, the phonons and their coupling were interpolated onto a much denser mesh."], "caution": "Some of these results are doubtful; see the notes after them.", "structure": {"cell": {"a": 7.851, "b": 4.645, "c": 8.429}, "sites": [["Sr", "4c", 0.0114, 0.25, 0.1918], ["Cd", "4c", 0.1582, 0.25, 0.5711], ["Ge", "4c", 0.2801, 0.25, 0.8948]], "relaxed_in": "r²SCAN", "starting_structure": "a calculated one from the Materials Project"}, "values": {"resistivity_300K_microohm_cm": null}, "ground_state": {"method": "r²SCAN", "program": "dft", "energy_above_hull_meV_per_atom": 0, "magnetic_order": "none"}, "notes_on_the_results": {"notes": ["No value is given. It is a semimetal or a poor metal, with a plasma energy of 1.0 eV in r²SCAN, whose few carriers depend too much on the functional and the mesh.", "The run's numbers follow all the same. They may be far off.", "By the Boltzmann equation, phonons give a perfect crystal 132 μΩ cm at 300 K, as the inverse of its mean conductivity. It is 216 along a, 135 along b and 94.3 along c.", "Carriers, in r²SCAN: a plasma energy of 1.05 eV, 0.10 states per eV per atom at the Fermi level, and a root mean square speed of 0.34 × 10⁶ m/s. The plasma energy is a root mean square over directions. It is 0.802 along a, 1.04 along b and 1.26 along c.", "Scattering: λ = 0.15, and λ_tr = 0.15 with each collision counted by how much it turns the current. Half of λ_tr comes from phonons under 13.5 meV. The lifetime, by Drude's formula, is 33.6 fs.", "In μΩ cm, the resistivity is 1207 λ_tr over the square of the plasma energy in eV, times 0.98 for how fully 300 K excites the phonons, and times 0.80 for the rest: the current favours the states that scatter least, and the bands change within kT of the Fermi level. With only the temperature and the phonons' excitation changed, as in Ziman's formula, it rises by 0.349% per K at 300 K, and falls to 25.0 μΩ cm at 77 K, where that formula errs high. Half of the resistivity at 77 K comes from phonons under 12.7 meV.", "The mean free path, weighted by the current, is 16.8 nm. A square wire 8 nm wide along c, the best of three directions at right angles, would have 193 μΩ cm, if its walls scatter every electron diffusely. Wires in other directions may differ: in our two tests on cubic metals, they gave up to 7% more in NiAl, and about twice as much in ReO₃.", "By Drude's formula, the resistivity is scaled from the plasma energy on the Fermi surface's mesh to the converged one. The mean free path isn't scaled, and its change with the mesh isn't given. With an eighth of the points on the mesh for the Fermi surface, the resistivity comes out 6% lower, and changes by up to 8% along single directions, and the wire's differs by under 1%. That is usually mostly the coarser mesh's own error, and no error bar. The full mesh's density of states is within 3% of the converged one. The phonons' own mesh wasn't refined. At q = (0, 0, 0.5), q = (0, 0.5, 0.5), q = (0.5, 0, 0), q = (0.5, 0, 0.5), q = (0.5, 0.5, 0) and q = (0.5, 0.5, 0.5) in the reciprocal axes of the cell that is given, where a distortion would double the primitive cell, the phonons are merely interpolated, so an instability there could be missed."], "on_the_method": {"known_error": "In our tests it gave 0.35 to 1.6 times the measured resistivities of 37 compounds, and typically 0.85 times. Those runs had passed the checks that this one failed."}}, "run_times": {"this_property": ["r²SCAN single point, 2 runs (12 atoms): 5 s (45 k-points) and 16 s (300 k-points) on 4 vCPUs.", "r²SCAN relaxation (12 atoms, 128 k-points, 2 steps): 18 s on 4 vCPUs (Intel Xeon 6975P-C).", "r²SCAN DFPT electron–phonon coupling with its ground state, Boltzmann resistivity and Eliashberg equations (12 atoms, 108 k-points, 4-point q-mesh, 2,048-point fine k- and q-mesh): 2.5 h on 60 vCPUs (Intel Xeon).", "Together these used 151 vCPU-hours."]}}